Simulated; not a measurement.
{"material": "amorphous Si₅₈B₄₂ oxynitride with 18% N", "nominal_atomic_percent": {"B": 15.9, "N": 11.19, "O": 50.97, "Si": 21.95}, "how_its_cells_were_made": "The learned potential PET-MAD-S 1.6 cooled 6 melts of about 99 atoms (starting temperature 3700 to 4400 K) at 100 to 120 K/ps, with its pressure corrected to DFT's, to 45% of their starting temperature, and then to 300 K in a few ps. VASP, in r²SCAN+rVV10 without spin, then relaxed each glass's atoms and volume at 0 K. Springs kept the hot anions from pairing. So fast a quench leaves more disorder than a real glass has, and the composition may really crystallise or unmix.", "caution": "Some of these results are doubtful; see the notes after them.", "cell": "Number 6 of 6. One cell's values scatter about the glass's.", "atoms_in_the_cell": {"B": 15, "N": 11, "O": 50, "Si": 22}, "structure": {"method": "A learned potential's quench, last relaxed in r²SCAN+rVV10 by our DFT code.", "cubic_cell_side_angstrom": 11.253, "positions_angstrom": {"B": [[8.09, 6.04, 0.29], [1.23, 8.02, 1.96], [7.86, 1.96, 5.66], [10.87, 0.21, 9.78], [3.62, 8.88, 8.45], [10.62, 10.08, 7.79], [6.73, 8.28, 0.3], [1.23, 4.46, 4.03], [7.16, 7.7, 9.71], [5.83, 1.78, 2.76], [2.73, 2.35, 8.15], [0.96, 9.29, 3.96], [9.47, 5.76, 5.24], [1.1, 2.39, 4.36], [6.41, 5.93, 4.95]], "N": [[2.44, 5.68, 10.02], [0.08, 10.32, 9.0], [7.53, 7.15, 10.97], [2.85, 9.84, 9.18], [5.23, 2.25, 3.78], [10.85, 8.91, 4.27], [0.22, 3.43, 4.53], [2.15, 1.74, 4.05], [0.7, 0.67, 1.74], [6.54, 8.93, 10.19], [6.34, 8.37, 1.62]], "O": [[7.83, 3.51, 2.29], [7.05, 4.53, 8.74], [2.78, 3.11, 9.31], [1.22, 4.93, 2.75], [7.42, 2.78, 10.95], [4.91, 5.86, 8.58], [2.71, 5.35, 7.3], [2.07, 7.45, 1.03], [10.25, 11.22, 10.96], [1.4, 10.54, 4.24], [6.72, 7.02, 4.16], [0.25, 5.88, 0.32], [9.08, 2.36, 5.15], [9.15, 3.1, 9.05], [11.12, 8.12, 1.74], [7.21, 7.17, 8.46], [6.52, 1.38, 1.71], [1.37, 3.64, 0.37], [2.84, 0.76, 10.82], [8.51, 9.41, 5.81], [1.74, 8.52, 3.12], [4.44, 3.79, 5.97], [3.05, 7.67, 8.22], [9.79, 4.8, 6.15], [9.75, 10.36, 2.16], [9.13, 5.33, 3.96], [1.4, 9.97, 0.09], [8.1, 6.0, 1.73], [6.87, 2.87, 5.85], [8.64, 4.99, 10.87], [10.22, 4.22, 1.78], [0.36, 4.03, 9.21], [7.15, 10.38, 7.98], [10.81, 8.98, 6.99], [9.52, 7.03, 5.63], [11.19, 1.48, 9.42], [2.98, 11.15, 2.08], [7.66, 0.65, 5.94], [6.07, 4.8, 4.27], [3.17, 1.08, 8.2], [0.91, 7.89, 9.91], [6.49, 5.92, 6.34], [2.23, 4.76, 4.88], [8.7, 8.13, 3.02], [9.19, 1.52, 1.4], [2.28, 2.86, 6.96], [5.14, 11.24, 9.58], [9.62, 11.01, 7.51], [4.9, 9.13, 8.05], [10.8, 2.61, 7.09]], "Si": [[2.02, 0.04, 0.77], [7.24, 7.55, 2.7], [0.46, 4.62, 1.32], [3.32, 6.13, 8.56], [1.46, 6.77, 10.93], [5.62, 3.37, 4.94], [2.91, 4.17, 6.25], [3.53, 0.14, 9.47], [10.26, 3.3, 5.74], [1.82, 0.41, 3.13], [10.69, 2.82, 8.69], [1.75, 4.09, 10.06], [10.07, 8.89, 2.74], [8.01, 3.87, 9.86], [6.41, 5.84, 7.97], [10.32, 0.35, 1.28], [8.2, 10.66, 6.8], [7.8, 2.29, 1.2], [8.87, 4.72, 2.5], [9.92, 8.6, 5.66], [1.3, 9.45, 9.8], [5.96, 9.96, 8.99]]}}, "density": {"method": "The volume that VASP's r²SCAN+rVV10 gave after the learned potential's quench.", "known_error": "It was 4% from the measured density (root mean square) in 45 oxide glasses and dense films.", "g_per_cm3": 2.02}, "thermal_conductivity": {"method": "Calculated by the harmonic theory of Allen and Feldman, in r²SCAN+rVV10 without spin, by our plane-wave PAW DFT code. That relaxed the cell's atoms again at its volume, to 0.003 eV/Å, and found its force constants by perturbation theory, at 500 eV and Γ. They were interpolated to 4×4×4 wavevectors, with the long-ranged forces of the Born charges. A mode's diffusivity sums its couplings to the others by the heat flux, and we gave that sum's delta function a Gaussian's standard deviation of 1.8 meV, which is four spacings of the lower half of the modes. The modes have Bose–Einstein statistics, and the structure is frozen at every temperature. Anharmonicity, the long free paths of sound waves, any electrons' heat and a film's interfaces are left out.", "known_error": "It usually reads low, and it failed its check on films. For about 55 bulk oxide glasses at room temperature, it gave a median 0.8 of the measured value, and 0.65 to 1.1 for eight in ten. About a quarter of those were measured as diffusivities, which we multiplied by our own heat capacities. For 19 oxide and nitride films the median was 0.8 too, but that range was 0.5 to 1.6, and it predicted the changes between one laboratory's films no better than assuming none. In–Zn and In–Ga–Zn oxides read 0.45 to 0.75, and no oxide of Hf or Zr could be checked. Other temperatures are nearly unchecked, and the cold values can be much lower still, as Si₃N₄'s was at 100 K.", "at_300_k_w_per_m_k": 0.746, "along_x_y_and_z_at_300_k_w_per_m_k": [0.614, 0.766, 0.858], "by_temperature_w_per_m_k": {"100 K": 0.367, "150 K": 0.51, "200 K": 0.612, "250 K": 0.688, "300 K": 0.746, "400 K": 0.829, "500 K": 0.884, "600 K": 0.92}}, "dielectric_response": {"method": "Perturbation theory in r²SCAN+rVV10 by our DFT code, on a shifted 2×2×2 mesh, with the ions' part from the harmonic modes at Γ. One soft mode can dominate that part in a cell.", "known_error": "These weren't themselves checked against measurements. In 356 oxide cells both constants were a median 2% above those of a method in VASP, whose static constant erred by about 25% against measured oxides. That one was 1.6 to 1.8 times too high for five of nine films with much La or Zr, and only 0.4 to 0.6 of the four highest measured constants, those of Nb₂O₅, SrTa₂O₆, LaLuO₃ and a bismuth borate.", "electronic_dielectric_constant": 2.25, "static_dielectric_constant": 3.82, "mean_born_charges_e": {"B": 2.01, "N": -1.77, "O": -1.63, "Si": 3.23}}, "notes_on_the_results": {"caution": ["In this cell, as last relaxed in r²SCAN+rVV10 by our DFT code, boron has only two neighbours within 2 Å at 2 of 15 sites. The learned potential's fast quench often leaves such atoms, which a real glass needn't have. In r²SCAN+rVV10, cells with them typically have a harmonic mode at 1,800 to 2,100 cm⁻¹, which cells without them lack."]}, "run_times": ["r²SCAN+rVV10 relaxation, perturbation theory with a field and Allen–Feldman sums in our DFT code (98 atoms): 412 s on 16 vCPUs (AMD EPYC)."]}